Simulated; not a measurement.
{"formula": "Na3Sc2SbTe6", "space_group": "C2/m", "property": "relaxed structure and formation energy", "method": {"name": "r²SCAN+rVV10", "program": "dft"}, "notes": ["A learned potential took the relaxation's first steps, and DFT finished it. No distortion of lower symmetry was looked for, except any that an order of spins or orbitals brings, so the crystal may be unstable against one.", "The values with spin–orbit coupling rest on a further run, with no atom moved. All the others leave it out.", "The hull is built from a list of measured and predicted phases of these elements, in the same method. Most of those were relaxed by a learned potential and then loosely by DFT, which in a few left the potential's cell as it was.", "In our tests the cohesive energies of 22 transition metals missed by 0.4 eV per atom on average, and a compound carries its elements' errors in proportion.", "A label such as Na1 counts that element's sites, in the structure's order.", "The formation energy is relative to bcc Na, hcp Sc (ferromagnetic in r²SCAN+rVV10, unlike the real metal; the moments lower that metal by about 40 meV per Sc atom), rhombohedral Sb and trigonal Te.", "Our list of phases has no other structure of this formula, so none was compared.", "The gap in r²SCAN+rVV10 is typically 20 to 30% too narrow, by our tests."], "values": {"formation_energy_eV_per_atom": -1.115, "energy_above_hull_meV_per_atom": 2, "cohesive_energy_eV_per_atom": 3.59, "band_gap_eV": 1.55, "gap_is_direct": false, "least_direct_gap_eV": 1.76, "density_g_per_cm3": 4.93, "volume_Å3_per_atom": 29.38, "magnetic_order": "none", "formation_energy_with_spin_orbit_eV_per_atom": -1.105, "band_gap_with_spin_orbit_eV": 1.45, "least_direct_gap_with_spin_orbit_eV": 1.62, "dimensions_of_bonding": 3, "is_polar": false, "nearest_neighbours_Å": {"Sc–Te": 2.95, "Sb–Te": 3.03, "Na–Te": 3.16}, "neighbours": {"Na1": "6 Te (2 at 3.16 and 4 at 3.22 Å) [NaTe₆ octahedron, angles 83 to 97°]", "Na2": "6 Te (2 at 3.18, 2 at 3.20 and 2 at 3.23 Å) [NaTe₆ octahedron, angles 82 to 99°]", "Sc": "6 Te at 2.95 Å [ScTe₆ octahedron]", "Sb": "6 Te (2 at 3.03 and 4 at 3.04 Å) [SbTe₆ octahedron]", "Te1": "2 Sc at 2.95 Å, 1 Sb at 3.03 Å and 3 Na (1 at 3.16 and 2 at 3.18 Å)", "Te2": "2 Sc at 2.95 Å, 1 Sb at 3.04 Å and 3 Na (1 at 3.20, 1 at 3.22 and 1 at 3.23 Å)"}, "lowest_mixture_of_other_formulas": [{"formula": "NaScTe2", "space_group": "R-3m", "share_of_atoms": 0.667, "formation_energy_eV_per_atom": -1.409, "structure_is_by_analogy": true}, {"formula": "NaSbTe2", "space_group": "R-3m", "share_of_atoms": 0.333, "formation_energy_eV_per_atom": -0.532, "structure_is_from": "the Materials Project"}], "energy_above_that_mixture_meV_per_atom": 2}, "structure": {"cell": {"a": 7.419, "b": 12.868, "c": 7.793, "beta": 108.57}, "sites": [["Na", "2a", 0, 0, 0], ["Na", "4g", 0, 0.3395, 0], ["Sc", "4h", 0, 0.1675, 0.5], ["Sb", "2d", 0, 0.5, 0.5], ["Te", "4i", 0.2317, 0, 0.7236], ["Te", "8j", 0.2465, 0.3289, 0.7255]], "relaxed_in": "r²SCAN+rVV10", "before_relaxation": {"source": "a calculated one from the Alexandria database", "space_group": "C2/m", "cell": {"a": 7.483, "b": 12.971, "c": 7.918, "beta": 108.42}, "sites": [["Na", "2a", 0, 0, 0], ["Na", "4g", 0, 0.3403, 0], ["Sc", "4h", 0, 0.1678, 0.5], ["Sb", "2d", 0, 0.5, 0.5], ["Te", "4i", 0.2299, 0, 0.7199], ["Te", "8j", 0.246, 0.3286, 0.7225]]}}, "notes_on_the_results": {"notes": ["Through its 6 Te, each Na shares edges with 6 Na, 4 Sc and 2 Sb, and corners with 4 Sc and 2 Sb. Through its 6 Te, Sc shares edges with 6 Na, 3 Sc and 3 Sb, and corners with 6 Na. Through its 6 Te, Sb shares edges with 6 Na and 6 Sc, and corners with 6 Na.", "No moments survive from a start with parallel spins.", "The band gap is indirect, from a point near k = (0.19, 0.23, 0.12) to the zone-boundary point k = (0, 1, 0). The least direct gap lies at a point near k = (0.03, 0.42, 0.04). Here k is in the reciprocal axes of the conventional cell."], "on_the_method": {"known_error": "On compounds with a large volume per atom in our tests, it missed measured formation enthalpies by 0.06 eV per atom and volumes by 1.7% on average. Its competing phases and elements may have used any of our builds. Put on one zero, their energies agreed within 0.13 meV per atom in nine of ten, but about one magnetic run in fifty ended in another state."}}, "run_times": {"relaxation_and_ground_state": ["The learned potential PET-MAD, first guess at the structure, which DFT may not use (12 atoms): 21 s on 4 vCPUs (Intel Xeon).", "r²SCAN+rVV10 single point, 2 runs (12 atoms, 3×3×3 k-mesh): 10 s and 23 s (spin-polarised) on 4 vCPUs (Intel Xeon).", "r²SCAN+rVV10 single point (12 atoms, 5×5×5 k-mesh): 14 s on 16 vCPUs (Intel Xeon).", "r²SCAN+rVV10 relaxation (12 atoms, 3×3×3 k-mesh, 4 steps): 5 s on 16 vCPUs (Intel Xeon).", "r²SCAN+rVV10 single point with band energies, 3 runs (12 atoms, 3×3×3 k-mesh): from 6 s (bands at 30 k-points) to 11 s (bands at 58 k-points) on 16 vCPUs (Intel Xeon), summing to 28 s.", "r²SCAN+rVV10 single point with band energies (12 atoms, 3×3×3 k-mesh, bands at 15 k-points): 16 s on 4 vCPUs (Intel Xeon).", "r²SCAN+rVV10+SOC single point with band energies (12 atoms, 3×3×3 k-mesh, bands at 13 k-points): 14 s on 16 vCPUs (Intel Xeon).", "Together these used 21 vCPU-minutes."]}}